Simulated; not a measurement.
{"formula": "CaLaPtGe2", "space_group": "C2/m", "property": "electric field gradients and quadrupole couplings", "method": {"name": "r²SCAN", "program": "dft", "known_error": "These runs use's own PAW data, which differ from the ground state's."}, "notes": ["The gradients are for atoms at rest. Vzz is the tensor's principal value of largest size. A coupling is the size of eQVzz/h, for the isotope's tabulated quadrupole moment Q (Stone, IAEA, INDC(NDS)-0833, 2021). A site's number counts its element's sites in the structure's order.", "Spin–orbit coupling is left out, which can move the gradients at and beside Pt. In our tests it moved some heavy elements' by next to nothing, and Bi's in Bi₂Se₃ by over half.", "We haven't compared a gradient at Pt with measurement, so the known error doesn't cover it."], "caution": "Some of these results are doubtful; see the notes after them.", "structure": {"cell": {"a": 11.084, "b": 4.356, "c": 11.511, "beta": 121.44}, "sites": [["Ca", "4i", 0.1958, 0, 0.1017], ["La", "4i", 0.0548, 0, 0.3469], ["Pt", "4i", 0.25, 0, 0.6874], ["Ge", "4i", 0.3712, 0, 0.4159], ["Ge", "4i", 0.4964, 0, 0.1105]], "relaxed_in": "r²SCAN", "starting_structure": "a calculated one from the Open Quantum Materials Database"}, "values": {"sites": {"Ca": {"Vzz_1e21_V_per_m2": -1.38, "asymmetry": 0.58, "isotope": "43Ca", "quadrupole_coupling_size_MHz": 1.36, "highest_NQR_line_MHz": 0.281}, "La": {"Vzz_1e21_V_per_m2": -7.24, "asymmetry": 0.37, "isotope": "139La", "quadrupole_coupling_size_MHz": 36.1, "highest_NQR_line_MHz": 7.63}, "Pt": {"Vzz_1e21_V_per_m2": 41.2, "asymmetry": 0.18, "Vzz_axis": "at 89° to its shortest bond (to Ge)"}, "Ge1": {"Vzz_1e21_V_per_m2": 4.3, "asymmetry": 0.55, "isotope": "73Ge", "quadrupole_coupling_size_MHz": 20.4, "highest_NQR_line_MHz": 3.31}, "Ge2": {"Vzz_1e21_V_per_m2": 6.6, "asymmetry": 0.36, "isotope": "73Ge", "quadrupole_coupling_size_MHz": 31.3, "highest_NQR_line_MHz": 5.16}}}, "ground_state": {"method": "r²SCAN", "program": "dft", "energy_above_hull_meV_per_atom": 0, "magnetic_order": "none"}, "notes_on_the_results": {"notes": ["By Löwdin's projections in the DFT code, Pt's d orbitals hold 9.02 electrons, and dxy + dx²−y² − (dxz + dyz)/2 − dz² is −0.13, with z along the axis of Vzz. These counts move charge from anions to cations, so they compare only between sites with like neighbours, and to about 0.03 electron. A positive imbalance makes Vzz more positive, but uneven p orbitals, which aren't counted, often outweigh it.", "The gradient at Pt is what is left of large parts that cancel.", "At Ca, La, Ge1 and Ge2, a coarser mesh of k-points may change the gradient by up to a quarter, or by 0.04 × 10²¹ V/m² where it is small.", "The remaining notes are on the crystal's structure and ground state.", "The crystal's relaxation moved far from the starting structure."]}, "run_times": {"this_property": ["r²SCAN single point with electric field gradients (10 atoms, 1,920 k-points): 1.8 min on 16 vCPUs (Intel Xeon).", "r²SCAN single point with electric field gradients on a coarser k-mesh as a check (10 atoms, 960 k-points): 3.5 min on 4 vCPUs (Intel Xeon).", "r²SCAN single point (10 atoms, 450 k-points): 20 s on 16 vCPUs (AMD EPYC).", "Together these used 47 vCPU-minutes."]}}